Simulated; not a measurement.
{"formula": "NiPt2Cu4", "space_group": "P1", "property": "relaxed structure and formation energy", "method": {"name": "r²SCAN", "program": "dft", "known_error": "On magnetic metals in our tests, it missed measured formation enthalpies by 0.08 eV per atom and volumes by 2% on average. Its competing phases and elements may have used any of our builds. Put on one zero, their energies agreed within 0.13 meV per atom in nine of ten, but about one magnetic run in fifty ended in another state."}, "notes": ["A learned potential took the relaxation's first steps, and DFT finished it. No distortion of lower symmetry was looked for, except any that an order of spins or orbitals brings, so the crystal may be unstable against one.", "The values with spin–orbit coupling rest on a further run, with no atom moved and the spins started along c. All the others leave it out.", "The hull is built from a list of measured and predicted phases of these elements, in the same method. Most of those were relaxed by a learned potential and then loosely by DFT, which in a few left the potential's cell as it was.", "In our tests the cohesive energies of 22 transition metals missed by 0.4 eV per atom on average, and a compound carries its elements' errors in proportion.", "The states at the Fermi level are averaged over about 0.1 eV.", "A label such as Ni1 counts that element's sites, in the structure's order.", "The formation energy is relative to ferromagnetic fcc Ni, fcc Pt and fcc Cu.", "Our list of phases has no other structure of this formula, so none was compared.", "r²SCAN can give a metal moments that are too large, or that the real one lacks, and can choose the wrong order."], "caution": "Some of these results are doubtful; see the notes after them.", "values": {"formation_energy_eV_per_atom": -0.069, "energy_above_hull_meV_per_atom": 81, "cohesive_energy_eV_per_atom": 4.58, "band_gap_eV": 0.0, "states_at_fermi_level_per_eV_per_atom": 0.59, "unenhanced_sommerfeld_coefficient_mJ_per_K2_per_mol_of_atoms": 1.4, "density_g_per_cm3": 13.24, "volume_Å3_per_atom": 12.6, "magnetic_order": "ferromagnetic", "kind_of_order_is_decided_in_this_method": false, "net_moment_μB_per_formula_unit": 0.62, "formation_energy_with_spin_orbit_eV_per_atom": -0.063, "band_gap_with_spin_orbit_eV": 0.0, "states_at_fermi_level_with_spin_orbit_per_eV_per_atom": 0.63, "dimensions_of_bonding": 3, "is_polar": true, "nearest_neighbours_Å": {"Cu–Cu": 2.5, "Ni–Pt": 2.53, "Pt–Cu": 2.54}, "neighbours": {"Ni1": "3 Pt (1 at 2.53, 1 at 2.55 and 1 at 2.63 Å) and 9 Cu at 2.55 to 2.64 Å [anticuboctahedron]", "Ni2": "4 Pt (2 at 2.54, 1 at 2.61 and 1 at 2.64 Å) and 8 Cu at 2.55 to 2.70 Å [anticuboctahedron]", "Pt1": "2 Ni at 2.53 and 2.64 Å, 7 Cu at 2.56 to 2.73 Å and 3 Pt (1 at 2.64, 1 at 2.69 and 1 at 2.73 Å) [anticuboctahedron]", "Pt2": "1 Ni at 2.54 Å, 7 Cu at 2.60 to 2.67 Å and 4 Pt at 2.64 to 2.74 Å [anticuboctahedron]", "Pt3": "2 Ni at 2.54 and 2.63 Å, 8 Cu at 2.55 to 2.67 Å and 2 Pt at 2.70 and 2.71 Å [anticuboctahedron]", "Pt4": "7 Cu at 2.54 to 2.70 Å, 2 Ni at 2.55 and 2.61 Å and 3 Pt (1 at 2.71, 1 at 2.73 and 1 at 2.74 Å) [anticuboctahedron]", "Cu1": "7 Cu at 2.50 to 2.66 Å, 2 Ni at 2.55 and 2.58 Å and 3 Pt (1 at 2.65, 1 at 2.67 and 1 at 2.69 Å) [anticuboctahedron]", "Cu2": "5 Cu at 2.51 to 2.70 Å, 2 Ni at 2.55 and 2.59 Å and 5 Pt at 2.63 to 2.73 Å [anticuboctahedron]", "Cu3": "6 Cu at 2.51 to 2.70 Å, 2 Ni at 2.59 and 2.64 Å and 4 Pt at 2.61 to 2.68 Å [anticuboctahedron]", "Cu4": "7 Cu at 2.51 to 2.74 Å, 3 Pt (1 at 2.56, 1 at 2.59 and 1 at 2.60 Å) and 2 Ni at 2.56 and 2.57 Å [anticuboctahedron]", "Cu5": "6 Cu at 2.50 to 2.70 Å, 3 Ni (1 at 2.58 and 2 at 2.64 Å) and 3 Pt (1 at 2.59 and 2 at 2.60 Å) [anticuboctahedron]", "Cu6": "8 Cu at 2.51 to 2.69 Å, 3 Pt (1 at 2.57, 1 at 2.61 and 1 at 2.63 Å) and 1 Ni at 2.57 Å [anticuboctahedron]", "Cu7": "5 Cu (2 at 2.51, 1 at 2.58 and 2 at 2.59 Å), 3 Ni (1 at 2.59, 1 at 2.60 and 1 at 2.70 Å) and 4 Pt at 2.60 to 2.70 Å [anticuboctahedron]", "Cu8": "6 Cu at 2.54 to 2.74 Å, 4 Pt at 2.54 to 2.61 Å and 2 Ni at 2.61 and 2.63 Å [anticuboctahedron]"}, "shortest_distances_of_other_pairs_Å": {"Ni–Ni": 3.69}, "lowest_mixture_of_other_formulas": [{"formula": "PtCu3", "space_group": "P4/mmm", "share_of_atoms": 0.667, "formation_energy_eV_per_atom": -0.16, "structure_is_by_analogy": true}, {"formula": "Ni3Pt", "space_group": "Pm-3m", "share_of_atoms": 0.191, "formation_energy_eV_per_atom": -0.09, "structure_is_from": "the Materials Project"}, {"formula": "PtCu", "space_group": "R-3m", "share_of_atoms": 0.143, "formation_energy_eV_per_atom": -0.184, "structure_is_from": "the Materials Project"}], "energy_above_that_mixture_meV_per_atom": 81}, "structure": {"cell": {"a": 5.062, "b": 6.181, "c": 6.755, "alpha": 64.25, "beta": 69.33, "gamma": 74.34}, "sites": [["Ni", "1a", 0, 0, 0], ["Ni", "1a", 0.1919, 0.7586, 0.5477], ["Pt", "1a", 0.1423, 0.5805, 0.2736], ["Pt", "1a", 0.6091, 0.4756, 0.4058], ["Pt", "1a", 0.7645, 0.0296, 0.6969], ["Pt", "1a", 0.8597, 0.4242, 0.7267], ["Cu", "1a", 0.0505, 0.1797, 0.2581], ["Cu", "1a", 0.2861, 0.1291, 0.5731], ["Cu", "1a", 0.3288, 0.3267, 0.8449], ["Cu", "1a", 0.4179, 0.7157, 0.8503], ["Cu", "1a", 0.4734, 0.9081, 0.1219], ["Cu", "1a", 0.5671, 0.2752, 0.1471], ["Cu", "1a", 0.7063, 0.8622, 0.424], ["Cu", "1a", 0.9086, 0.6125, 0.9782]], "relaxed_in": "r²SCAN", "before_relaxation": {"source": "a calculated one from the Alexandria database", "space_group": "P1", "cell": {"a": 5.117, "b": 6.245, "c": 6.827, "alpha": 64.14, "beta": 69.54, "gamma": 74.53}, "sites": [["Ni", "1a", 0, 0, 0], ["Ni", "1a", 0.1924, 0.7609, 0.5452], ["Pt", "1a", 0.1433, 0.5804, 0.2739], ["Pt", "1a", 0.6107, 0.4776, 0.4042], ["Pt", "1a", 0.767, 0.0323, 0.694], ["Pt", "1a", 0.8602, 0.4252, 0.7255], ["Cu", "1a", 0.0519, 0.1816, 0.2563], ["Cu", "1a", 0.2873, 0.1303, 0.5728], ["Cu", "1a", 0.3303, 0.3285, 0.8415], ["Cu", "1a", 0.4197, 0.7161, 0.8507], ["Cu", "1a", 0.4746, 0.9097, 0.1193], ["Cu", "1a", 0.5683, 0.2779, 0.1459], ["Cu", "1a", 0.7079, 0.8623, 0.424], ["Cu", "1a", 0.9104, 0.6157, 0.9756]]}}, "notes_on_the_results": {"notes": ["Another state ties with parallel spins, which are shown by convention.", "The magnetic order is undecided, since the lowest states are too close to rank with confidence."]}, "run_times": {"relaxation_and_ground_state": ["The learned potential PET-OMat, first guess at the structure, which DFT may not use (14 atoms): 14 s on 4 vCPUs (AMD EPYC).", "r²SCAN single point, 29 runs: from 32 s (14 atoms, 175 k-points, light settings) to 14 min (28 atoms, 105 k-points, spin-polarised, light settings) on 16 vCPUs (Intel Xeon), summing to 90 min.", "r²SCAN relaxation, 2 runs (spin-polarised): 2.8 min (14 atoms, 240 k-points, 5 steps) and 8.2 min (28 atoms, 288 k-points, 4 steps) on 16 vCPUs (Intel Xeon).", "r²SCAN single point (28 atoms, 100 k-points, spin-polarised, light settings): 12 min on 16 vCPUs (Intel Xeon).", "r²SCAN single point with band energies, 2 runs (14 atoms, 576 k-points, bands at 342 k-points, spin-polarised): 4.5 to 7.1 min each on 16 vCPUs (Intel Xeon).", "r²SCAN single point with density of states (14 atoms, 150 k-points, 1,200-point k-mesh for the density of states, spin-polarised): 3.9 min on 16 vCPUs (Intel Xeon).", "r²SCAN+SOC single point with density of states (14 atoms, 150 k-points, 1,200-point k-mesh for the density of states): 16 min on 16 vCPUs (Intel Xeon).", "Together these used 39 vCPU-hours."]}}